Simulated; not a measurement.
{"formula": "V11Ge8", "space_group": "Pnma", "property": "relaxed structure and formation energy", "method": {"name": "r²SCAN", "program": "dft", "known_error": "On magnetic metals in our tests, it missed measured formation enthalpies by 0.08 eV per atom and volumes by 2% on average. Its competing phases and elements may have used any of our builds. Put on one zero, their energies agreed within 0.13 meV per atom in nine of ten, but about one magnetic run in fifty ended in another state."}, "notes": ["A learned potential took the relaxation's first steps, and DFT finished it. No distortion of lower symmetry was looked for, except any that an order of spins or orbitals brings, so the crystal may be unstable against one.", "The hull is built from a list of measured and predicted phases of these elements, in the same method. Most of those were relaxed by a learned potential and then loosely by DFT, which in a few left the potential's cell as it was.", "In our tests the cohesive energies of 22 transition metals missed by 0.4 eV per atom on average, and a compound carries its elements' errors in proportion.", "The states at the Fermi level are averaged over about 0.1 eV.", "A label such as V1 counts that element's sites, in the structure's order.", "The formation energy is relative to bcc V and diamond Ge.", "Our list of phases has no other structure of this formula, so none was compared.", "r²SCAN can give a metal moments that are too large, or that the real one lacks, and can choose the wrong order."], "caution": "Some of these results are doubtful; see the notes after them.", "values": {"formation_energy_eV_per_atom": -0.391, "energy_above_hull_meV_per_atom": 0, "cohesive_energy_eV_per_atom": 4.73, "band_gap_eV": 0.0, "states_at_fermi_level_per_eV_per_atom": 0.54, "unenhanced_sommerfeld_coefficient_mJ_per_K2_per_mol_of_atoms": 1.27, "density_g_per_cm3": 7.06, "volume_Å3_per_atom": 14.13, "magnetic_order": "antiferromagnetic", "kind_of_order_is_decided_in_this_method": false, "net_moment_μB_per_formula_unit": 0.0, "dimensions_of_bonding": 3, "is_polar": false, "nearest_neighbours_Å": {"V–V": 2.41, "Ge–Ge": 2.43, "V–Ge": 2.49}, "neighbours": {"V1 and V6": "6 Ge at 2.49 to 2.82 Å and 8 V (1 at 2.55 and 7 at 3.00 to 3.31 Å)", "V2": "7 Ge at 2.54 to 2.70 Å and 8 V at 3.06 to 3.20 Å", "V3": "6 Ge at 2.50 to 2.65 Å and 8 V at 2.64 to 3.27 Å", "V4": "7 Ge at 2.65 to 2.75 Å and 8 V at 3.06 to 3.22 Å", "V5": "6 Ge at 2.50 to 2.65 Å and 7 V at 2.64 to 3.13 Å", "V7": "7 Ge at 2.56 to 2.72 Å and 9 V at 3.01 to 3.31 Å", "V8": "8 V (2 at 2.48 to 2.50 and 6 at 2.98 to 3.23 Å) and 6 Ge at 2.55 to 2.61 Å", "V9": "8 V at 2.41 to 3.09 Å and 5 Ge at 2.51 to 2.57 Å", "Ge1 and Ge4": "9 V at 2.49 to 2.73 Å and 2 Ge at 2.96 to 2.99 Å", "Ge2": "10 V at 2.50 to 2.82 Å", "Ge3 and Ge5": "8 V at 2.51 to 2.75 Å and 2 Ge at 2.96 to 2.99 Å", "Ge6": "9 V at 2.54 to 2.71 Å and 2 Ge at 2.97 Å", "Ge7": "2 Ge at 2.43 and 2.55 Å and 7 V at 2.50 to 2.69 Å"}, "lowest_mixture_of_other_formulas": [{"formula": "V5Ge3", "space_group": "I4/mcm", "share_of_atoms": 0.926, "formation_energy_eV_per_atom": -0.422, "structure_is_from": "the Materials Project"}, {"formula": "Ge", "share_of_atoms": 0.074}], "energy_above_that_mixture_meV_per_atom": -1}, "measured": ["Measured: band gap 0 eV (metallic, no gap).", "Measured: density 6.89 g/cm³ (orthorhombic).", "Measured: density 6.99 g/cm³ (orthorhombic, X-ray)."], "structure": {"cell": {"a": 13.383, "b": 4.982, "c": 16.109}, "sites": [["V", "4c", 0.0421, 0.25, 0.0917], ["V", "4c", 0.1292, 0.25, 0.5424], ["V", "4c", 0.197, 0.25, 0.2483], ["V", "4c", 0.2483, 0.25, 0.9707], ["V", "4c", 0.3626, 0.25, 0.1595], ["V", "4c", 0.3814, 0.25, 0.493], ["V", "4c", 0.4335, 0.25, 0.6941], ["V", "8d", 0.0596, 0.0013, 0.3786], ["V", "8d", 0.1369, 0.5077, 0.8231], ["Ge", "4c", 0.01, 0.25, 0.2439], ["Ge", "4c", 0.0505, 0.25, 0.9366], ["Ge", "4c", 0.0848, 0.25, 0.6955], ["Ge", "4c", 0.2253, 0.25, 0.4056], ["Ge", "4c", 0.2965, 0.25, 0.8045], ["Ge", "4c", 0.4427, 0.25, 0.0168], ["Ge", "8d", 0.2122, 0.5056, 0.1119]], "relaxed_in": "r²SCAN", "before_relaxation": {"source": "a calculated one from the Materials Project", "space_group": "Pnma", "cell": {"a": 13.368, "b": 4.993, "c": 16.118}, "sites": [["V", "4c", 0.0391, 0.25, 0.0927], ["V", "4c", 0.1295, 0.25, 0.5419], ["V", "4c", 0.1949, 0.25, 0.2483], ["V", "4c", 0.2487, 0.25, 0.97], ["V", "4c", 0.3629, 0.25, 0.1584], ["V", "4c", 0.3818, 0.25, 0.4909], ["V", "4c", 0.4351, 0.25, 0.6911], ["V", "8d", 0.0592, 0.0009, 0.3778], ["V", "8d", 0.1366, 0.5086, 0.8254], ["Ge", "4c", 0.0083, 0.25, 0.2439], ["Ge", "4c", 0.0511, 0.25, 0.9388], ["Ge", "4c", 0.0867, 0.25, 0.6962], ["Ge", "4c", 0.2245, 0.25, 0.406], ["Ge", "4c", 0.2966, 0.25, 0.8025], ["Ge", "4c", 0.4434, 0.25, 0.0161], ["Ge", "8d", 0.2117, 0.5042, 0.1105]]}}, "notes_on_the_results": {"notes": ["The relaxed crystal is itself among the listed phases, one from the Materials Project, and the Materials Project or the COD lists a sample in its space group.", "The magnetic order is undecided, since a search that included doubled cells couldn't be completed, and an order in one may lie lower. Within the cell too, the lowest states are too close to rank with confidence.", "In its magnetic order, a distortion shifts atoms by up to 0.03 Å, which is averaged out in the structure that is given."]}, "run_times": {"relaxation_and_ground_state": ["The learned potential PET-OMat, first guess at the structure, which DFT may not use (76 atoms): 10 s on 4 vCPUs (Intel Xeon).", "r²SCAN single point, 22 runs (76 atoms, spin-polarised): from 5.9 min to 1.9 h (both of those: 40 k-points, light settings) on 16 vCPUs, summing to 21 h.", "r²SCAN single point, 16 runs (76 atoms, 40 k-points, spin-polarised, light settings): 37 min to 5.0 h each on 32 vCPUs, summing to 41 h.", "r²SCAN single point, 48 runs (76 atoms, 40 k-points, spin-polarised, light settings): 4.2 to 24 min each on one H100 GPU, summing to 9.2 h.", "r²SCAN relaxation (76 atoms, 40 k-points, spin-polarised, 6 steps): 7.8 min on 16 vCPUs (AMD EPYC).", "r²SCAN single point, 4 runs (76 atoms): from 67 s (40 k-points, light settings) to 5.7 min (80 k-points, spin-polarised) on 16 vCPUs (AMD EPYC), summing to 11 min.", "r²SCAN single point, with its SCF unconverged, 63 runs (76 atoms, 40 k-points, spin-polarised, light settings): 32 min to 3.3 h each on 16 vCPUs, summing to 102 h.", "r²SCAN single point, with its SCF unconverged, 2 runs (152 atoms, 20 k-points, spin-polarised, light settings): 39 to 75 min each on 32 vCPUs (AMD EPYC).", "r²SCAN single point, out of memory (152 atoms, 20 k-points, spin-polarised, light settings): 2 s on 16 vCPUs (Intel Xeon).", "r²SCAN single point, 2 runs (76 atoms, spin-polarised): 5.2 min (80 k-points) and 6.1 min (40 k-points, light settings) on 16 vCPUs.", "r²SCAN single point (76 atoms, 80 k-points, spin-polarised): 11 s on one H100 GPU.", "r²SCAN relaxation, 2 runs (76 atoms, 40 k-points, spin-polarised, 6 steps): 3.9 to 4.5 min each on 16 vCPUs (AMD EPYC).", "r²SCAN single point with band energies (76 atoms, 80 k-points, bands at 122 k-points, spin-polarised): 8.2 min on 16 vCPUs (AMD EPYC).", "Together these used 3345 vCPU-hours and 9.2 h of an H100."]}}